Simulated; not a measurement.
{"formula": "La3Co4P4", "space_group": "Immm", "property": "plasma frequency and Fermi velocity", "method": {"name": "r²SCAN", "program": "The DFT code and BoltzTraP2 26.3.1", "known_error": "In our tests on 28 metals, its plasma frequencies missed the measured ones by 13% in the median and were mostly too high, most of all in the magnets Fe and FeSn, at 1.7 and 2.6 times the measured."}, "notes": ["BoltzTraP2 interpolated the bands from 1836 irreducible k-points. The sums over the Fermi surface are at 300 K, without spin–orbit coupling. The plasma frequency is Drude's, unscreened. All electrons are taken to have one mean free path λ, which isn't calculated. Correlations that make electrons heavier are left out.", "These are the figures of the magnetic order that is given, and can change much with that order.", "The remaining notes are on the crystal's structure and ground state.", "r²SCAN puts the magnetic metals Cr, Fe and Co too low in energy beside many of their compounds, so one that has been made can seem unstable, most of all where that element is among its competing phases.", "r²SCAN can give a metal moments that are too large, or that the real one lacks, and can choose the wrong order."], "caution": "The crystal's structure or ground state is in some doubt; see the notes after the results.", "values": {"plasma_frequency_eV": 2.4, "rms_fermi_velocity_1e5_m_per_s": 2.29, "resistivity_times_mean_free_path_1e-16_ohm_m2": 21.7, "lowest_plasma_frequency_eV": 2.22, "highest_plasma_frequency_eV": 2.64, "resistivity_times_mean_free_path_along_best_axis_1e-16_ohm_m2": 19.4, "resistivity_times_mean_free_path_along_worst_axis_1e-16_ohm_m2": 28.2}, "structure": {"cell": {"a": 3.975, "b": 4.093, "c": 23.142}, "sites": [["La", "2a", 0, 0, 0], ["La", "4j", 0.5, 0, 0.1497], ["Co", "4i", 0, 0, 0.2488], ["Co", "4j", 0.5, 0, 0.4014], ["P", "4i", 0, 0, 0.4447], ["P", "4j", 0.5, 0, 0.3003]], "relaxed_in": "r²SCAN", "starting_structure": "a calculated one from the Open Quantum Materials Database"}, "ground_state": {"method": "r²SCAN", "program": "dft", "energy_above_hull_meV_per_atom": 147, "magnetic_order": "antiferromagnetic", "kind_of_order_is_decided_in_this_method": false}, "notes_on_the_results": {"notes": ["The plasma frequency is 2.64 eV along a, 2.34 along b and 2.22 along c, with a root mean square of 2.40. On their own k-mesh, these sums have 0.72 states per eV and atom at the Fermi level.", "The resistivity times λ is 19.4 × 10⁻¹⁶ Ω m² along b, 19.6 along a and 28.2 along c, with a harmonic mean of 21.7.", "The remaining notes are on the crystal's structure and ground state.", "The magnetic order is undecided, since the lowest states are too close to rank with confidence."]}, "run_times": {"this_property": ["r²SCAN single point with band energies, 14 runs (22 atoms, 400 k-points, spin-polarised): from 91 s (bands at 60 k-points) to 6.8 min (bands at 320 k-points) on 16 vCPUs (Intel Xeon), summing to 58 min.", "BoltzTraP2, band interpolation and Boltzmann transport, 5 runs (22 atoms, 26 bands): from 4 s (60 irreducible k-points) to 28 s (1,836 irreducible k-points) on 4 vCPUs (AMD EPYC), summing to 51 s.", "Together these used 15 vCPU-hours."]}}